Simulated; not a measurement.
{"material": "amorphous Si₀.₈La₀.₂O₁.₉ on 4H-SiC", "family": "amorphous insulators on GaN and silicon carbide", "design": {"channel": "4H-SiC", "host": "Si", "guest": "La", "share": 0.2, "nitrogen": 0}, "what": "one periodic stack of amorphous Si₀.₈La₀.₂O₁.₉ and 4H-SiC(0001), with two interfaces", "formula": "La8C120H24O88Si152", "method": "Quenched from the melt with the learned potential PET-MAD, and partly relaxed in r²SCAN with the channel's inner planes held. The barriers use this stack's line-up, HSE06 edges for the channel, and dielectric-dependent PBE0 edges for the vibrating glass. The channel is two mirrored halves, whose backs are capped with hydrogen and face each other across a gap.", "check_against_measurements": {"summary": "Barriers for holes were compared with 18 photoemission values from three groups, mostly of simple oxides on GaN. A change of insulator within one group's values was 0.63 eV off, against 1.03 eV for predicting no change, but among the metal oxides alone it was hardly better than predicting no change. Barriers for electrons failed the same check (1.6 eV off, no better than no change), and oxynitrides, the interface's own dipole and the other properties are unchecked.", "properties": {"barrier for holes": {"bar": "missed, with an error in a change of 0.63 eV, where 0.5 was allowed and predicting no change gives 1.03", "least_change_taken_as_resolved": "0.65 eV"}}, "failed": {"barrier for electrons": "an error in a change of 1.63 eV, against a bar of 0.50 and 1.60 for predicting no change"}}, "caveats": ["The hybrid's gaps of these glasses can miss those of real films by about 2 eV either way. Silica's is 9.9 eV against a measured 8.9 (Afanas'ev and Stesmans, 2000), and MgO's barriers on GaN are 2.3 eV for holes and 0.1 for electrons, against a measured 1.2 and 2.8 (Supardan and colleagues, 2019)."], "caution": "Some of these results are doubtful; see the notes after them.", "against_photoemission": "This very pair wasn't compared. In the check's SiO₂ on 4H-SiC, the insulator's conduction edge over the channel's valence edge is 0.13 eV above one group's measured value, and the barrier for holes is 0.88 eV above one group's measured value. This design may miss by another amount.", "quench_ps": 13.8, "barriers_ev": {"electrons": 2.13, "holes": 2.898}, "r2scan_gap_at_one_k_point_ev": 2.505, "largest_force_left_ev_angstrom": 2.812, "structure_from_learned_potential": {"lattice_angstrom": [[9.228, 5.328, 0.0], [-9.228, 5.328, 0.0], [0.0, 0.0, 49.959]], "sites_fractional": [["Si", 0.9974, 0.5038, 0.5499], ["Si", 0.1685, 0.8379, 0.5469], ["Si", 0.0017, 0.0081, 0.5487], ["Si", 0.1646, 0.3389, 0.5471], ["Si", 0.3334, 0.6748, 0.5486], ["Si", 0.3289, 0.1744, 0.5498], ["Si", 0.5032, 0.5084, 0.5492], ["Si", 0.6673, 0.8395, 0.5462], ["Si", 0.501, 0.0062, 0.548], ["Si", 0.6645, 0.333, 0.5495], ["Si", 0.8299, 0.6702, 0.5478], ["Si", 0.8353, 0.169, 0.5475], ["C", 0.1653, 0.6691, 0.5357], ["C", 0.3339, 0.0082, 0.5363], ["C", 0.1657, 0.1716, 0.535], ["C", 0.3351, 0.5071, 0.5372], ["C", 0.4995, 0.8387, 0.5354], ["C", 0.498, 0.3379, 0.5374], ["C", 0.6662, 0.6706, 0.5347], ["C", 0.8355, 0.0027, 0.535], ["C", 0.6669, 0.1687, 0.5356], ["C", 0.8312, 0.5034, 0.5367], ["C", 0.9998, 0.8376, 0.537], ["C", 0.9994, 0.3398, 0.5356], ["Si", 0.1661, 0.6664, 0.4981], ["Si", 0.3338, 0.0021, 0.4982], ["Si", 0.1665, 0.1672, 0.4978], ["Si", 0.3339, 0.5015, 0.4985], ["Si", 0.4997, 0.8343, 0.4978], ["Si", 0.4994, 0.334, 0.4988], ["Si", 0.6664, 0.6665, 0.4975], ["Si", 0.8341, 0.0006, 0.4977], ["Si", 0.6664, 0.1668, 0.4981], ["Si", 0.8329, 0.5003, 0.4985], ["Si", 0.9998, 0.834, 0.4982], ["Si", 0.9997, 0.3347, 0.4981], ["C", 0.1667, 0.5, 0.4856], ["C", 0.3333, 0.8333, 0.4856], ["C", 0.1667, 1.0, 0.4856], ["C", 0.3333, 0.3333, 0.4856], ["C", 0.5, 0.6667, 0.4856], ["C", 0.5, 0.1667, 0.4856], ["C", 0.6667, 0.5, 0.4856], ["C", 0.8333, 0.8333, 0.4856], ["C", 0.6667, 1.0, 0.4856], ["C", 0.8333, 0.3333, 0.4856], ["C", 0.0, 0.6667, 0.4856], ["C", 0.0, 0.1667, 0.4856], ["Si", 0.1667, 0.5, 0.4477], ["Si", 0.3333, 0.8333, 0.4477], ["Si", 0.1667, 1.0, 0.4477], ["Si", 0.3333, 0.3333, 0.4477], ["Si", 0.5, 0.6667, 0.4477], ["Si", 0.5, 0.1667, 0.4477], ["Si", 0.6667, 0.5, 0.4477], ["Si", 0.8333, 0.8333, 0.4477], ["Si", 0.6667, 1.0, 0.4477], ["Si", 0.8333, 0.3333, 0.4477], ["Si", 0.0, 0.6667, 0.4477], ["Si", 0.0, 0.1667, 0.4477], ["C", 0.1667, 0.6667, 0.4351], ["C", 0.3333, 0.0, 0.4351], ["C", 0.1667, 0.1667, 0.4351], ["C", 0.3333, 0.5, 0.4351], ["C", 0.5, 0.8333, 0.4351], ["C", 0.5, 0.3333, 0.4351], ["C", 0.6667, 0.6667, 0.4351], ["C", 0.8333, 0.0, 0.4351], ["C", 0.6667, 0.1667, 0.4351], ["C", 0.8333, 0.5, 0.4351], ["C", 0.0, 0.8333, 0.4351], ["C", 0.0, 0.3333, 0.4351], ["Si", 0.1667, 0.6667, 0.3973], ["Si", 0.3333, 0.0, 0.3973], ["Si", 0.1667, 0.1667, 0.3973], ["Si", 0.3333, 0.5, 0.3973], ["Si", 0.5, 0.8333, 0.3973], ["Si", 0.5, 0.3333, 0.3973], ["Si", 0.6667, 0.6667, 0.3973], ["Si", 0.8333, 0.0, 0.3973], ["Si", 0.6667, 0.1667, 0.3973], ["Si", 0.8333, 0.5, 0.3973], ["Si", 0.0, 0.8333, 0.3973], ["Si", 0.0, 0.3333, 0.3973], ["C", 1.0, 0.5, 0.3849], ["C", 0.1667, 0.8333, 0.3849], ["C", 0.0, 0.0, 0.3849], ["C", 0.1667, 0.3333, 0.3849], ["C", 0.3333, 0.6667, 0.3849], ["C", 0.3333, 0.1667, 0.3849], ["C", 0.5, 0.5, 0.3849], ["C", 0.6667, 0.8333, 0.3849], ["C", 0.5, 1.0, 0.3849], ["C", 0.6667, 0.3333, 0.3849], ["C", 0.8333, 0.6667, 0.3849], ["C", 0.8333, 0.1667, 0.3849], ["Si", 1.0, 0.5, 0.3469], ["Si", 0.1667, 0.8333, 0.3469], ["Si", 0.0, 0.0, 0.3469], ["Si", 0.1667, 0.3333, 0.3469], ["Si", 0.3333, 0.6667, 0.3469], ["Si", 0.3333, 0.1667, 0.3469], ["Si", 0.5, 0.5, 0.3469], ["Si", 0.6667, 0.8333, 0.3469], ["Si", 0.5, 1.0, 0.3469], ["Si", 0.6667, 0.3333, 0.3469], ["Si", 0.8333, 0.6667, 0.3469], ["Si", 0.8333, 0.1667, 0.3469], ["C", 0.1667, 0.6667, 0.3343], ["C", 0.3333, 0.0, 0.3343], ["C", 0.1667, 0.1667, 0.3343], ["C", 0.3333, 0.5, 0.3343], ["C", 0.5, 0.8333, 0.3343], ["C", 0.5, 0.3333, 0.3343], ["C", 0.6667, 0.6667, 0.3343], ["C", 0.8333, 0.0, 0.3343], ["C", 0.6667, 0.1667, 0.3343], ["C", 0.8333, 0.5, 0.3343], ["C", 0.0, 0.8333, 0.3343], ["C", 0.0, 0.3333, 0.3343], ["H", 0.1667, 0.6667, 0.3129], ["H", 0.3333, 0.0, 0.3129], ["H", 0.1667, 0.1667, 0.3129], ["H", 0.3333, 0.5, 0.3129], ["H", 0.5, 0.8333, 0.3129], ["H", 0.5, 0.3333, 0.3129], ["H", 0.6667, 0.6667, 0.3129], ["H", 0.8333, 0.0, 0.3129], ["H", 0.6667, 0.1667, 0.3129], ["H", 0.8333, 0.5, 0.3129], ["H", 0.0, 0.8333, 0.3129], ["H", 0.0, 0.3333, 0.3129], ["Si", 0.9992, 0.4992, 0.9986], ["Si", 0.1657, 0.8336, 0.0005], ["Si", 0.0031, 0.9995, 0.0025], ["Si", 0.1656, 0.3321, 0.0018], ["Si", 0.3335, 0.6648, 0.0023], ["Si", 0.3356, 0.169, 0.9981], ["Si", 0.4999, 0.498, 0.0024], ["Si", 0.6705, 0.8348, 0.0007], ["Si", 0.4922, 0.9932, 0.9976], ["Si", 0.668, 0.3349, 0.9976], ["Si", 0.8384, 0.6697, 0.9996], ["Si", 0.8302, 0.1628, 0.0], ["C", 0.1663, 0.6664, 0.0122], ["C", 0.3329, 0.0005, 0.0116], ["C", 0.1693, 0.1676, 0.0127], ["C", 0.3329, 0.4982, 0.0146], ["C", 0.5016, 0.8339, 0.0122], ["C", 0.5021, 0.3325, 0.0124], ["C", 0.669, 0.667, 0.0119], ["C", 0.8349, 0.0006, 0.0133], ["C", 0.6623, 0.1633, 0.0105], ["C", 0.8336, 0.5005, 0.0116], ["C", 0.0007, 0.8321, 0.0142], ["C", 0.9969, 0.3309, 0.0121], ["Si", 0.166, 0.6665, 0.0503], ["Si", 0.3337, 0.0005, 0.0499], ["Si", 0.1678, 0.167, 0.0506], ["Si", 0.3331, 0.4994, 0.0515], ["Si", 0.5005, 0.8343, 0.0504], ["Si", 0.5005, 0.3327, 0.0502], ["Si", 0.6676, 0.6668, 0.0504], ["Si", 0.8335, 0.0004, 0.0509], ["Si", 0.6652, 0.166, 0.0495], ["Si", 0.8332, 0.5001, 0.0498], ["Si", 0.0001, 0.8326, 0.0511], ["Si", 0.9989, 0.3328, 0.0503], ["C", 0.1667, 0.5, 0.0629], ["C", 0.3333, 0.8333, 0.0629], ["C", 0.1667, 1.0, 0.0629], ["C", 0.3333, 0.3333, 0.0629], ["C", 0.5, 0.6667, 0.0629], ["C", 0.5, 0.1667, 0.0629], ["C", 0.6667, 0.5, 0.0629], ["C", 0.8333, 0.8333, 0.0629], ["C", 0.6667, 1.0, 0.0629], ["C", 0.8333, 0.3333, 0.0629], ["C", 0.0, 0.6667, 0.0629], ["C", 0.0, 0.1667, 0.0629], ["Si", 0.1667, 0.5, 0.1008], ["Si", 0.3333, 0.8333, 0.1008], ["Si", 0.1667, 1.0, 0.1008], ["Si", 0.3333, 0.3333, 0.1008], ["Si", 0.5, 0.6667, 0.1008], ["Si", 0.5, 0.1667, 0.1008], ["Si", 0.6667, 0.5, 0.1008], ["Si", 0.8333, 0.8333, 0.1008], ["Si", 0.6667, 1.0, 0.1008], ["Si", 0.8333, 0.3333, 0.1008], ["Si", 0.0, 0.6667, 0.1008], ["Si", 0.0, 0.1667, 0.1008], ["C", 0.1667, 0.6667, 0.1134], ["C", 0.3333, 0.0, 0.1134], ["C", 0.1667, 0.1667, 0.1134], ["C", 0.3333, 0.5, 0.1134], ["C", 0.5, 0.8333, 0.1134], ["C", 0.5, 0.3333, 0.1134], ["C", 0.6667, 0.6667, 0.1134], ["C", 0.8333, 0.0, 0.1134], ["C", 0.6667, 0.1667, 0.1134], ["C", 0.8333, 0.5, 0.1134], ["C", 0.0, 0.8333, 0.1134], ["C", 0.0, 0.3333, 0.1134], ["Si", 0.1667, 0.6667, 0.1512], ["Si", 0.3333, 0.0, 0.1512], ["Si", 0.1667, 0.1667, 0.1512], ["Si", 0.3333, 0.5, 0.1512], ["Si", 0.5, 0.8333, 0.1512], ["Si", 0.5, 0.3333, 0.1512], ["Si", 0.6667, 0.6667, 0.1512], ["Si", 0.8333, 0.0, 0.1512], ["Si", 0.6667, 0.1667, 0.1512], ["Si", 0.8333, 0.5, 0.1512], ["Si", 0.0, 0.8333, 0.1512], ["Si", 0.0, 0.3333, 0.1512], ["C", 1.0, 0.5, 0.1637], ["C", 0.1667, 0.8333, 0.1637], ["C", 0.0, 0.0, 0.1637], ["C", 0.1667, 0.3333, 0.1637], ["C", 0.3333, 0.6667, 0.1637], ["C", 0.3333, 0.1667, 0.1637], ["C", 0.5, 0.5, 0.1637], ["C", 0.6667, 0.8333, 0.1637], ["C", 0.5, 1.0, 0.1637], ["C", 0.6667, 0.3333, 0.1637], ["C", 0.8333, 0.6667, 0.1637], ["C", 0.8333, 0.1667, 0.1637], ["Si", 1.0, 0.5, 0.2016], ["Si", 0.1667, 0.8333, 0.2016], ["Si", 0.0, 0.0, 0.2016], ["Si", 0.1667, 0.3333, 0.2016], ["Si", 0.3333, 0.6667, 0.2016], ["Si", 0.3333, 0.1667, 0.2016], ["Si", 0.5, 0.5, 0.2016], ["Si", 0.6667, 0.8333, 0.2016], ["Si", 0.5, 1.0, 0.2016], ["Si", 0.6667, 0.3333, 0.2016], ["Si", 0.8333, 0.6667, 0.2016], ["Si", 0.8333, 0.1667, 0.2016], ["C", 0.1667, 0.6667, 0.2142], ["C", 0.3333, 0.0, 0.2142], ["C", 0.1667, 0.1667, 0.2142], ["C", 0.3333, 0.5, 0.2142], ["C", 0.5, 0.8333, 0.2142], ["C", 0.5, 0.3333, 0.2142], ["C", 0.6667, 0.6667, 0.2142], ["C", 0.8333, 0.0, 0.2142], ["C", 0.6667, 0.1667, 0.2142], ["C", 0.8333, 0.5, 0.2142], ["C", 0.0, 0.8333, 0.2142], ["C", 0.0, 0.3333, 0.2142], ["H", 0.1667, 0.6667, 0.2356], ["H", 0.3333, 0.0, 0.2356], ["H", 0.1667, 0.1667, 0.2356], ["H", 0.3333, 0.5, 0.2356], ["H", 0.5, 0.8333, 0.2356], ["H", 0.5, 0.3333, 0.2356], ["H", 0.6667, 0.6667, 0.2356], ["H", 0.8333, 0.0, 0.2356], ["H", 0.6667, 0.1667, 0.2356], ["H", 0.8333, 0.5, 0.2356], ["H", 0.0, 0.8333, 0.2356], ["H", 0.0, 0.3333, 0.2356], ["O", 0.5923, 0.5123, 0.7187], ["O", 0.1896, 0.6769, 0.7374], ["O", 0.3917, 0.0259, 0.6992], ["O", 0.3357, 0.7037, 0.5814], ["Si", 0.1556, 0.1864, 0.5937], ["O", 0.7064, 0.259, 0.9066], ["O", 0.199, 0.3461, 0.8047], ["O", 0.3776, 0.9323, 0.8245], ["La", 0.4034, 0.3432, 0.7761], ["O", 0.659, 0.3141, 0.581], ["O", 0.3473, 0.5001, 0.9278], ["O", 0.2982, 0.6958, 0.6871], ["O", 0.007, 0.9857, 0.97], ["O", 0.1205, 0.2348, 0.6781], ["Si", 0.5524, 0.163, 0.8914], ["Si", 0.0494, 0.8653, 0.7172], ["Si", 0.7755, 0.8858, 0.7032], ["Si", 0.6702, 0.693, 0.5927], ["Si", 0.0116, 0.8487, 0.9561], ["Si", 0.8258, 0.046, 0.8218], ["Si", 0.342, 0.1281, 0.714], ["O", 0.4882, 0.8364, 0.859], ["Si", 0.3354, 0.8472, 0.5935], ["O", 0.6929, 0.7361, 0.6241], ["Si", 0.4642, 0.9238, 0.9327], ["O", 0.7773, 0.4661, 0.6278], ["O", 0.3367, 0.6449, 0.9698], ["O", 0.1193, 0.9011, 0.8084], ["O", 0.4788, 0.2621, 0.889], ["O", 0.6582, 0.0055, 0.8214], ["O", 0.6006, 0.468, 0.6654], ["O", 0.0475, 0.6409, 0.7839], ["O", 0.4656, 0.9637, 0.9648], ["Si", 0.3577, 0.6073, 0.6692], ["O", 0.1278, 0.5127, 0.9071], ["Si", 0.6572, 0.8364, 0.6443], ["O", 0.8911, 0.1107, 0.8516], ["O", 0.1846, 0.3541, 0.9688], ["O", 0.4444, 0.0355, 0.9134], ["Si", 0.1555, 0.6596, 0.7059], ["O", 0.0614, 0.107, 0.8908], ["O", 0.6223, 0.7798, 0.7192], ["La", 0.0442, 0.2459, 0.7188], ["O", 0.291, 0.8891, 0.7747], ["O", 0.8315, 0.0498, 0.7109], ["Si", 0.7557, 0.9917, 0.9484], ["O", 0.1598, 0.038, 0.7131], ["O", 0.5739, 0.2141, 0.6466], ["O", 0.5581, 0.4585, 0.8076], ["O", 0.0515, 0.8163, 0.7474], ["O", 0.8426, 0.1592, 0.5791], ["O", 0.9103, 0.1676, 0.7995], ["O", 0.3583, 0.761, 0.9221], ["Si", 0.1477, 0.7558, 0.7619], ["Si", 0.2061, 0.4447, 0.8307], ["O", 0.6698, 0.3405, 0.9652], ["Si", 0.0581, 0.2744, 0.7842], ["O", 0.3958, 0.6044, 0.8839], ["O", 0.0489, 0.6017, 0.6528], ["O", 0.745, 0.8525, 0.6714], ["La", 0.4506, 0.9731, 0.6608], ["Si", 0.7803, 0.711, 0.8671], ["O", 0.6304, 0.9641, 0.9276], ["O", 0.1336, 0.2123, 0.6251], ["O", 0.4785, 0.4966, 0.9693], ["O", 0.481, 0.9893, 0.5814], ["La", 0.5021, 0.3273, 0.9339], ["O", 0.7969, 0.3884, 0.6758], ["O", 0.148, 0.8365, 0.9676], ["O", 0.889, 0.0332, 0.9286], ["Si", 0.0049, 0.9151, 0.8271], ["O", 0.3693, 0.5776, 0.8333], ["Si", 0.4778, 0.681, 0.8567], ["O", 0.824, 0.8348, 0.8906], ["Si", 0.5218, 0.9726, 0.8408], ["La", 0.9948, 0.6663, 0.614], ["O", 0.1571, 0.3349, 0.8565], ["Si", 0.0577, 0.1612, 0.8605], ["Si", 0.5152, 0.6113, 0.7251], ["O", 0.5674, 0.1096, 0.8612], ["O", 0.3962, 0.5449, 0.7467], ["Si", 0.1227, 0.3045, 0.6503], ["O", 0.6649, 0.9841, 0.6356], ["O", 0.3008, 0.8458, 0.6244], ["O", 0.6901, 0.8518, 0.9679], ["O", 0.0927, 0.7657, 0.698], ["O", 0.4042, 0.1965, 0.7419], ["O", 0.3442, 0.1807, 0.966], ["O", 0.8194, 0.1425, 0.9664], ["Si", 0.3322, 0.4995, 0.9594], ["O", 0.1868, 0.8396, 0.58], ["O", 0.163, 0.3277, 0.5798], ["Si", 0.2996, 0.5998, 0.909], ["O", 0.814, 0.6844, 0.5816], ["O", 0.4273, 0.5418, 0.6917], ["O", 0.1101, 0.2125, 0.7602], ["O", 0.1078, 0.0716, 0.8416], ["O", 0.5301, 0.5425, 0.5823], ["O", 0.2564, 0.4754, 0.65], ["Si", 0.9658, 0.4527, 0.6681], ["Si", 0.2953, 0.9783, 0.8021], ["O", 0.3769, 0.149, 0.8016], ["O", 0.8643, 0.7007, 0.9666], ["O", 0.0225, 0.0318, 0.5818], ["O", 0.0948, 0.4999, 0.8235], ["O", 0.3845, 0.266, 0.6927], ["O", 0.8276, 0.4159, 0.8093], ["O", 0.9236, 0.7799, 0.8475], ["O", 0.8889, 0.8314, 0.71], ["O", 0.0477, 0.4834, 0.6982], ["O", 0.4832, 0.7356, 0.6522], ["La", 0.6424, 0.3852, 0.837], ["O", 0.0257, 0.8853, 0.9245], ["Si", 0.6801, 0.3834, 0.6534], ["Si", 0.5035, 0.4311, 0.6916], ["Si", 0.9865, 0.4856, 0.7983], ["O", 0.9937, 0.5117, 0.5825], ["O", 0.6378, 0.7048, 0.8527], ["O", 0.8681, 0.9233, 0.8138], ["Si", 0.9514, 0.9623, 0.9075], ["La", 0.9214, 0.361, 0.9293], ["O", 0.7389, 0.5515, 0.8748], ["La", 0.7531, 0.2256, 0.6112], ["O", 0.9768, 0.3264, 0.6498], ["O", 0.6684, 0.8295, 0.5789], ["O", 0.3005, 0.1807, 0.5829], ["O", 0.9957, 0.4912, 0.9666], ["O", 0.0219, 0.398, 0.774]]}, "structure_after_r2scan": {"lattice_angstrom": [[9.228, 5.328, 0.0], [-9.228, 5.328, 0.0], [0.0, 0.0, 49.959]], "sites_fractional": [["Si", 0.9985, 0.5008, 0.5492], ["Si", 0.1673, 0.8334, 0.5477], ["Si", 0.0015, 0.0043, 0.5485], ["Si", 0.1648, 0.3348, 0.5475], ["Si", 0.3327, 0.6703, 0.5483], ["Si", 0.3295, 0.1703, 0.5494], ["Si", 0.5021, 0.5037, 0.5487], ["Si", 0.6679, 0.8356, 0.5467], ["Si", 0.499, 0.0009, 0.5477], ["Si", 0.6639, 0.3299, 0.5496], ["Si", 0.8304, 0.6661, 0.5477], ["Si", 0.8364, 0.1671, 0.548], ["C", 0.1658, 0.6671, 0.5355], ["C", 0.3327, 0.0037, 0.5365], ["C", 0.166, 0.1685, 0.5349], ["C", 0.3341, 0.5032, 0.537], ["C", 0.5002, 0.835, 0.5356], ["C", 0.4981, 0.3346, 0.5371], ["C", 0.6665, 0.6677, 0.5347], ["C", 0.8348, 0.0, 0.5354], ["C", 0.6663, 0.1651, 0.5359], ["C", 0.831, 0.4998, 0.5365], ["C", 0.9998, 0.8343, 0.5371], ["C", 0.0003, 0.3364, 0.5357], ["Si", 0.1662, 0.6662, 0.4981], ["Si", 0.3334, 0.0012, 0.4983], ["Si", 0.1665, 0.1668, 0.4978], ["Si", 0.3335, 0.5007, 0.4984], ["Si", 0.5001, 0.8337, 0.4979], ["Si", 0.4994, 0.3334, 0.4987], ["Si", 0.6666, 0.6663, 0.4976], ["Si", 0.8339, 0.0001, 0.4979], ["Si", 0.6664, 0.1661, 0.4982], ["Si", 0.8327, 0.4996, 0.4985], ["Si", 0.9999, 0.8334, 0.4984], ["Si", 1.0, 0.334, 0.4982], ["C", 0.1667, 0.5, 0.4856], ["C", 0.3333, 0.8333, 0.4856], ["C", 0.1667, 1.0, 0.4856], ["C", 0.3333, 0.3333, 0.4856], ["C", 0.5, 0.6667, 0.4856], ["C", 0.5, 0.1667, 0.4856], ["C", 0.6667, 0.5, 0.4856], ["C", 0.8333, 0.8333, 0.4856], ["C", 0.6667, 1.0, 0.4856], ["C", 0.8333, 0.3333, 0.4856], ["C", 0.0, 0.6667, 0.4856], ["C", 0.0, 0.1667, 0.4856], ["Si", 0.1667, 0.5, 0.4477], ["Si", 0.3333, 0.8333, 0.4477], ["Si", 0.1667, 1.0, 0.4477], ["Si", 0.3333, 0.3333, 0.4477], ["Si", 0.5, 0.6667, 0.4477], ["Si", 0.5, 0.1667, 0.4477], ["Si", 0.6667, 0.5, 0.4477], ["Si", 0.8333, 0.8333, 0.4477], ["Si", 0.6667, 1.0, 0.4477], ["Si", 0.8333, 0.3333, 0.4477], ["Si", 0.0, 0.6667, 0.4477], ["Si", 0.0, 0.1667, 0.4477], ["C", 0.1667, 0.6667, 0.4351], ["C", 0.3333, 0.0, 0.4351], ["C", 0.1667, 0.1667, 0.4351], ["C", 0.3333, 0.5, 0.4351], ["C", 0.5, 0.8333, 0.4351], ["C", 0.5, 0.3333, 0.4351], ["C", 0.6667, 0.6667, 0.4351], ["C", 0.8333, 0.0, 0.4351], ["C", 0.6667, 0.1667, 0.4351], ["C", 0.8333, 0.5, 0.4351], ["C", 0.0, 0.8333, 0.4351], ["C", 0.0, 0.3333, 0.4351], ["Si", 0.1667, 0.6667, 0.3973], ["Si", 0.3333, 0.0, 0.3973], ["Si", 0.1667, 0.1667, 0.3973], ["Si", 0.3333, 0.5, 0.3973], ["Si", 0.5, 0.8333, 0.3973], ["Si", 0.5, 0.3333, 0.3973], ["Si", 0.6667, 0.6667, 0.3973], ["Si", 0.8333, 0.0, 0.3973], ["Si", 0.6667, 0.1667, 0.3973], ["Si", 0.8333, 0.5, 0.3973], ["Si", 0.0, 0.8333, 0.3973], ["Si", 0.0, 0.3333, 0.3973], ["C", 1.0, 0.5, 0.3849], ["C", 0.1667, 0.8333, 0.3849], ["C", 0.0, 0.0, 0.3849], ["C", 0.1667, 0.3333, 0.3849], ["C", 0.3333, 0.6667, 0.3849], ["C", 0.3333, 0.1667, 0.3849], ["C", 0.5, 0.5, 0.3849], ["C", 0.6667, 0.8333, 0.3849], ["C", 0.5, 1.0, 0.3849], ["C", 0.6667, 0.3333, 0.3849], ["C", 0.8333, 0.6667, 0.3849], ["C", 0.8333, 0.1667, 0.3849], ["Si", 1.0, 0.5, 0.3469], ["Si", 0.1667, 0.8333, 0.3469], ["Si", 0.0, 0.0, 0.3469], ["Si", 0.1667, 0.3333, 0.3469], ["Si", 0.3333, 0.6667, 0.3469], ["Si", 0.3333, 0.1667, 0.3469], ["Si", 0.5, 0.5, 0.3469], ["Si", 0.6667, 0.8333, 0.3469], ["Si", 0.5, 1.0, 0.3469], ["Si", 0.6667, 0.3333, 0.3469], ["Si", 0.8333, 0.6667, 0.3469], ["Si", 0.8333, 0.1667, 0.3469], ["C", 0.1667, 0.6667, 0.3343], ["C", 0.3333, 0.0, 0.3343], ["C", 0.1667, 0.1667, 0.3343], ["C", 0.3333, 0.5, 0.3343], ["C", 0.5, 0.8333, 0.3343], ["C", 0.5, 0.3333, 0.3343], ["C", 0.6667, 0.6667, 0.3343], ["C", 0.8333, 0.0, 0.3343], ["C", 0.6667, 0.1667, 0.3343], ["C", 0.8333, 0.5, 0.3343], ["C", 0.0, 0.8333, 0.3343], ["C", 0.0, 0.3333, 0.3343], ["H", 0.1667, 0.6667, 0.3129], ["H", 0.3333, 0.0, 0.3129], ["H", 0.1667, 0.1667, 0.3129], ["H", 0.3333, 0.5, 0.3129], ["H", 0.5, 0.8333, 0.3129], ["H", 0.5, 0.3333, 0.3129], ["H", 0.6667, 0.6667, 0.3129], ["H", 0.8333, 0.0, 0.3129], ["H", 0.6667, 0.1667, 0.3129], ["H", 0.8333, 0.5, 0.3129], ["H", 0.0, 0.8333, 0.3129], ["H", 0.0, 0.3333, 0.3129], ["Si", 0.9985, 0.4969, 0.9985], ["Si", 0.1654, 0.8311, 0.001], ["Si", 0.0016, 0.998, 0.0025], ["Si", 0.1647, 0.3306, 0.0015], ["Si", 0.3328, 0.6631, 0.0021], ["Si", 0.3331, 0.1655, 0.9986], ["Si", 0.4976, 0.496, 0.0013], ["Si", 0.6686, 0.8331, 0.0007], ["Si", 0.4914, 0.9915, 0.9983], ["Si", 0.6661, 0.3343, 0.9972], ["Si", 0.8367, 0.667, 0.9999], ["Si", 0.8284, 0.1606, 0.9994], ["C", 0.1658, 0.6643, 0.0124], ["C", 0.332, 0.9984, 0.0121], ["C", 0.1676, 0.166, 0.0128], ["C", 0.3323, 0.4969, 0.0144], ["C", 0.5003, 0.832, 0.0125], ["C", 0.5003, 0.3314, 0.0121], ["C", 0.6669, 0.6645, 0.0116], ["C", 0.8339, 0.9991, 0.0132], ["C", 0.6615, 0.1631, 0.0103], ["C", 0.8324, 0.4983, 0.0116], ["C", 0.9996, 0.8305, 0.0143], ["C", 0.9958, 0.3287, 0.0118], ["Si", 0.166, 0.6661, 0.0503], ["Si", 0.3334, 0.0001, 0.05], ["Si", 0.1674, 0.1668, 0.0505], ["Si", 0.3331, 0.4992, 0.0512], ["Si", 0.5002, 0.8337, 0.0503], ["Si", 0.5003, 0.3327, 0.05], ["Si", 0.6669, 0.6661, 0.0502], ["Si", 0.8334, 0.0003, 0.0507], ["Si", 0.6651, 0.1661, 0.0493], ["Si", 0.8329, 0.4995, 0.0497], ["Si", 0.9999, 0.8323, 0.0511], ["Si", 0.9986, 0.3321, 0.05], ["C", 0.1667, 0.5, 0.0629], ["C", 0.3333, 0.8333, 0.0629], ["C", 0.1667, 1.0, 0.0629], ["C", 0.3333, 0.3333, 0.0629], ["C", 0.5, 0.6667, 0.0629], ["C", 0.5, 0.1667, 0.0629], ["C", 0.6667, 0.5, 0.0629], ["C", 0.8333, 0.8333, 0.0629], ["C", 0.6667, 1.0, 0.0629], ["C", 0.8333, 0.3333, 0.0629], ["C", 0.0, 0.6667, 0.0629], ["C", 0.0, 0.1667, 0.0629], ["Si", 0.1667, 0.5, 0.1008], ["Si", 0.3333, 0.8333, 0.1008], ["Si", 0.1667, 1.0, 0.1008], ["Si", 0.3333, 0.3333, 0.1008], ["Si", 0.5, 0.6667, 0.1008], ["Si", 0.5, 0.1667, 0.1008], ["Si", 0.6667, 0.5, 0.1008], ["Si", 0.8333, 0.8333, 0.1008], ["Si", 0.6667, 1.0, 0.1008], ["Si", 0.8333, 0.3333, 0.1008], ["Si", 0.0, 0.6667, 0.1008], ["Si", 0.0, 0.1667, 0.1008], ["C", 0.1667, 0.6667, 0.1134], ["C", 0.3333, 0.0, 0.1134], ["C", 0.1667, 0.1667, 0.1134], ["C", 0.3333, 0.5, 0.1134], ["C", 0.5, 0.8333, 0.1134], ["C", 0.5, 0.3333, 0.1134], ["C", 0.6667, 0.6667, 0.1134], ["C", 0.8333, 0.0, 0.1134], ["C", 0.6667, 0.1667, 0.1134], ["C", 0.8333, 0.5, 0.1134], ["C", 0.0, 0.8333, 0.1134], ["C", 0.0, 0.3333, 0.1134], ["Si", 0.1667, 0.6667, 0.1512], ["Si", 0.3333, 0.0, 0.1512], ["Si", 0.1667, 0.1667, 0.1512], ["Si", 0.3333, 0.5, 0.1512], ["Si", 0.5, 0.8333, 0.1512], ["Si", 0.5, 0.3333, 0.1512], ["Si", 0.6667, 0.6667, 0.1512], ["Si", 0.8333, 0.0, 0.1512], ["Si", 0.6667, 0.1667, 0.1512], ["Si", 0.8333, 0.5, 0.1512], ["Si", 0.0, 0.8333, 0.1512], ["Si", 0.0, 0.3333, 0.1512], ["C", 1.0, 0.5, 0.1637], ["C", 0.1667, 0.8333, 0.1637], ["C", 0.0, 0.0, 0.1637], ["C", 0.1667, 0.3333, 0.1637], ["C", 0.3333, 0.6667, 0.1637], ["C", 0.3333, 0.1667, 0.1637], ["C", 0.5, 0.5, 0.1637], ["C", 0.6667, 0.8333, 0.1637], ["C", 0.5, 1.0, 0.1637], ["C", 0.6667, 0.3333, 0.1637], ["C", 0.8333, 0.6667, 0.1637], ["C", 0.8333, 0.1667, 0.1637], ["Si", 1.0, 0.5, 0.2016], ["Si", 0.1667, 0.8333, 0.2016], ["Si", 0.0, 0.0, 0.2016], ["Si", 0.1667, 0.3333, 0.2016], ["Si", 0.3333, 0.6667, 0.2016], ["Si", 0.3333, 0.1667, 0.2016], ["Si", 0.5, 0.5, 0.2016], ["Si", 0.6667, 0.8333, 0.2016], ["Si", 0.5, 1.0, 0.2016], ["Si", 0.6667, 0.3333, 0.2016], ["Si", 0.8333, 0.6667, 0.2016], ["Si", 0.8333, 0.1667, 0.2016], ["C", 0.1667, 0.6667, 0.2142], ["C", 0.3333, 0.0, 0.2142], ["C", 0.1667, 0.1667, 0.2142], ["C", 0.3333, 0.5, 0.2142], ["C", 0.5, 0.8333, 0.2142], ["C", 0.5, 0.3333, 0.2142], ["C", 0.6667, 0.6667, 0.2142], ["C", 0.8333, 0.0, 0.2142], ["C", 0.6667, 0.1667, 0.2142], ["C", 0.8333, 0.5, 0.2142], ["C", 0.0, 0.8333, 0.2142], ["C", 0.0, 0.3333, 0.2142], ["H", 0.1667, 0.6667, 0.2356], ["H", 0.3333, 0.0, 0.2356], ["H", 0.1667, 0.1667, 0.2356], ["H", 0.3333, 0.5, 0.2356], ["H", 0.5, 0.8333, 0.2356], ["H", 0.5, 0.3333, 0.2356], ["H", 0.6667, 0.6667, 0.2356], ["H", 0.8333, 0.0, 0.2356], ["H", 0.6667, 0.1667, 0.2356], ["H", 0.8333, 0.5, 0.2356], ["H", 0.0, 0.8333, 0.2356], ["H", 0.0, 0.3333, 0.2356], ["O", 0.5982, 0.4629, 0.7202], ["O", 0.1845, 0.6253, 0.7418], ["O", 0.3946, 0.9741, 0.7041], ["O", 0.3351, 0.6961, 0.5812], ["Si", 0.1581, 0.1775, 0.5934], ["O", 0.7066, 0.2324, 0.9071], ["O", 0.2096, 0.306, 0.8057], ["O", 0.3886, 0.8922, 0.8274], ["La", 0.4135, 0.2945, 0.7794], ["O", 0.6551, 0.3094, 0.5811], ["O", 0.3347, 0.5, 0.9265], ["O", 0.3049, 0.6522, 0.6922], ["O", 0.0083, 0.9823, 0.9701], ["O", 0.1281, 0.1931, 0.6783], ["Si", 0.5555, 0.1391, 0.8917], ["Si", 0.0523, 0.8189, 0.7204], ["Si", 0.7813, 0.8379, 0.7037], ["Si", 0.669, 0.6803, 0.5923], ["Si", 0.0115, 0.8441, 0.957], ["Si", 0.8392, 0.0141, 0.8224], ["Si", 0.3463, 0.0799, 0.7176], ["O", 0.5503, 0.8117, 0.8547], ["Si", 0.3311, 0.8355, 0.5939], ["O", 0.6878, 0.7062, 0.6241], ["Si", 0.4555, 0.9156, 0.9339], ["O", 0.7732, 0.4143, 0.6302], ["O", 0.3371, 0.6429, 0.9696], ["O", 0.1091, 0.8365, 0.8164], ["O", 0.4938, 0.2464, 0.8854], ["O", 0.6816, 0.0025, 0.8204], ["O", 0.5957, 0.4223, 0.6672], ["O", 0.0324, 0.5871, 0.7874], ["O", 0.4611, 0.9592, 0.9656], ["Si", 0.3622, 0.5644, 0.6736], ["O", 0.1111, 0.5171, 0.9061], ["Si", 0.6583, 0.8003, 0.6466], ["O", 0.9167, 0.1045, 0.8497], ["O", 0.1859, 0.351, 0.9687], ["O", 0.4373, 0.0313, 0.915], ["Si", 0.1593, 0.6146, 0.71], ["O", 0.0649, 0.0975, 0.8939], ["O", 0.6268, 0.7291, 0.7186], ["La", 0.0403, 0.1975, 0.7185], ["O", 0.2776, 0.8325, 0.7799], ["O", 0.8313, 0.9991, 0.7124], ["Si", 0.7475, 0.9875, 0.9483], ["O", 0.1643, 0.9913, 0.7169], ["O", 0.5738, 0.1698, 0.6516], ["O", 0.5781, 0.4088, 0.8127], ["O", 0.0457, 0.7656, 0.7506], ["O", 0.8446, 0.1596, 0.5797], ["O", 0.9316, 0.0968, 0.7962], ["O", 0.3447, 0.7573, 0.9221], ["Si", 0.1375, 0.7023, 0.7659], ["Si", 0.2276, 0.4085, 0.8318], ["O", 0.6644, 0.3451, 0.9644], ["Si", 0.0726, 0.235, 0.7845], ["O", 0.3656, 0.6019, 0.8814], ["O", 0.0496, 0.5675, 0.654], ["O", 0.761, 0.8156, 0.6714], ["La", 0.4458, 0.9249, 0.6647], ["Si", 0.783, 0.6722, 0.8768], ["O", 0.6184, 0.9503, 0.9277], ["O", 0.1399, 0.1925, 0.6252], ["O", 0.4739, 0.4904, 0.9678], ["O", 0.4775, 0.9805, 0.5816], ["La", 0.4841, 0.3001, 0.9331], ["O", 0.8026, 0.3589, 0.6792], ["O", 0.1483, 0.8325, 0.9681], ["O", 0.8759, 0.0095, 0.9293], ["Si", 0.9919, 0.8536, 0.834], ["O", 0.3932, 0.5383, 0.8336], ["Si", 0.4849, 0.6413, 0.8585], ["O", 0.8288, 0.8285, 0.89], ["Si", 0.5436, 0.9443, 0.841], ["La", 0.9814, 0.6279, 0.6156], ["O", 0.1893, 0.2986, 0.8571], ["Si", 0.0696, 0.1306, 0.8622], ["Si", 0.527, 0.565, 0.728], ["O", 0.5721, 0.0675, 0.8637], ["O", 0.4258, 0.5108, 0.7524], ["Si", 0.1247, 0.2718, 0.6519], ["O", 0.6569, 0.9441, 0.6384], ["O", 0.309, 0.8336, 0.6252], ["O", 0.6839, 0.8475, 0.9681], ["O", 0.1, 0.7222, 0.7016], ["O", 0.4136, 0.1534, 0.745], ["O", 0.339, 0.1707, 0.9663], ["O", 0.8105, 0.1354, 0.9664], ["Si", 0.3282, 0.4967, 0.9583], ["O", 0.184, 0.8308, 0.581], ["O", 0.1654, 0.3204, 0.5802], ["Si", 0.2817, 0.5969, 0.9084], ["O", 0.8134, 0.6729, 0.5815], ["O", 0.4207, 0.4868, 0.6957], ["O", 0.1368, 0.1987, 0.7587], ["O", 0.0965, 0.0073, 0.8491], ["O", 0.5272, 0.5335, 0.5817], ["O", 0.2591, 0.4424, 0.6531], ["Si", 0.9693, 0.4194, 0.67], ["Si", 0.283, 0.9219, 0.8073], ["O", 0.3457, 0.0898, 0.8043], ["O", 0.8641, 0.6951, 0.9668], ["O", 0.0224, 0.0262, 0.5815], ["O", 0.1191, 0.4692, 0.8261], ["O", 0.3876, 0.2141, 0.6956], ["O", 0.8419, 0.3663, 0.8176], ["O", 0.902, 0.7077, 0.8525], ["O", 0.8943, 0.7843, 0.7112], ["O", 0.0518, 0.4438, 0.7], ["O", 0.4907, 0.6958, 0.6577], ["La", 0.6664, 0.3754, 0.8432], ["O", 0.0225, 0.8699, 0.9251], ["Si", 0.6816, 0.3403, 0.6569], ["Si", 0.5016, 0.3804, 0.694], ["Si", 0.9937, 0.4403, 0.8035], ["O", 0.9988, 0.5088, 0.5815], ["O", 0.6196, 0.6136, 0.8639], ["O", 0.856, 0.8693, 0.822], ["Si", 0.9493, 0.951, 0.9091], ["La", 0.8936, 0.4344, 0.926], ["O", 0.7727, 0.5397, 0.893], ["La", 0.7041, 0.1727, 0.6096], ["O", 0.9786, 0.2904, 0.653], ["O", 0.6703, 0.8211, 0.5796], ["O", 0.3025, 0.1729, 0.5825], ["O", 0.9973, 0.4928, 0.9666], ["O", 0.0196, 0.3503, 0.7789]]}, "definitions": "The barrier for holes is the channel's valence edge less the insulator's, and that for electrons is the insulator's conduction edge less the channel's. By our own rule, the glass's valence edge passes over one filled level for every 20 anions, which in oxides usually puts it 0.2 to 0.7 eV under the highest, and with nitrogen can put it further. Its conduction edge passes over up to as many empty levels that are spread over fewer than ten atoms.", "notes_on_the_results": {"known_limit": "Against 12 measured cases on GaN and SiC, ten of this method's conduction edges were within about 0.8 eV, as often high as low. MgO's was about 3 eV too low, and that of an oxide of Al and Ti 1.5 eV too high. So a change in the barrier for electrons between insulators was no better than predicting none. "}, "run_times": ["r²SCAN and HSE06 on the channel's crystal (8 atoms): 8 s on 16 vCPUs (Intel Xeon).", "melt, quench and vibrations of the glass with PET-MAD, 6 runs (116 atoms): 2,178 to 2,872 s each on 4 vCPUs (AMD EPYC).", "r²SCAN relaxation of the glass in the DFT code, 6 runs (116 atoms): 149 to 492 s each on 16 vCPUs (AMD EPYC).", "levels of the glass in the DFT code, once with HSE06 and twice with dielectric-dependent PBE0, 6 runs (116 atoms): 288 to 485 s each on 16 vCPUs (AMD EPYC, Intel Xeon).", "melt and quench of the insulator on the channel with PET-MAD, 10 runs (296 atoms): 1,077 to 1,782 s each on 16 vCPUs (AMD EPYC).", "r²SCAN relaxation of the stack in the DFT code, 10 runs (392 atoms): 260 to 759 s each on 16 vCPUs (AMD EPYC, Intel Xeon)."]}